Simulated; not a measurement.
{"film": "amorphous Ga–Zn oxide (Ga:Zn = 2:1)", "defect": "an oxygen vacancy", "method": "Plane-wave PAW DFT in VASP 6.6.1, with the potentials In_d, Ga_d_GW, Zn, O and H, at 450 eV, in a periodic amorphous cell of about 72 metal atoms, made self-consistent at the one k-point (¼, ¼, ¼). Each run begins with a rough one in PBEsol, which in a charged cell gives a BRMIX warning, as it starts from neutral atoms. Every run is a single point at a structure that r²SCAN relaxed in our DFT code, in a cell that a learned potential had quenched. A defect's structure is a minimum from a search about one site. It needn't be the lowest there, nor its charge the stable one. The cell has one defect for about 100 O, and a uniform background cancels any charge. Its O are matched to the perfect film's by the least movement, which also names any vacant site, and a distance from the defect is from the nearest of that site and its H. r²SCAN and LAK are meta-GGAs, and HSE06 is a screened hybrid. A shift is a core electron's binding energy, as XPS sees it, less its element's mean in the perfect cell. An initial-state shift has no hole, and is that of the depth of r²SCAN's 1s level, for the metals too. A shift with the hole comes from the cost in total energy of taking an electron from one atom's O 1s, In 3d, Ga 2p or Zn 2p shell and out of the cell, while the valence electrons relax, without spin, and the atoms and the other core electrons are held. That cost less the 1s level's depth is set against its mean over eight O, or two atoms of that metal, drawn at random from the perfect cell, and the difference is added to the initial-state shift. A defect's cell is aligned with the perfect one on the levels of the half of the atoms that lie furthest from the defect. The atoms described are any hydroxyl's O, the nearest metal to any H on metal and, where electrons are trapped, the nearby metal or pair of metals whose spheres gain most s electrons in r²SCAN. Beside an H, those must also match the metals that hold the electrons in our DFT code. If that leaves no O or no metal, the most changed one is added, which is that within 4 Å whose 1s level the defect moves most, up or down. In, Ga and Zn count as bonded to O within 2.65, 2.35 and 2.5 Å, and to H within 2.45, 2.2 and 2.25, and H to O within 1.3.", "film's_making": "The film is modelled by 8 cubic, periodic and stoichiometric cells of 168 atoms, with no surface and no hydrogen of their own. A learned potential cooled each from a melt, at 10 K/ps from 1,900 to 700 K, at no pressure. r²SCAN relaxed the cells to zero pressure, though a cube keeps a shear stress of about 1 GPa, and aged them: it put a vacancy (neutral, and +2) or a proton at each O, or a hydride beside each metal atom, relaxed, undid that and relaxed again, and kept any form that was over 0.04 eV lower with no O–O or metal–metal bond. A wider search can still find lower ones. A sputtered or ALD film isn't made so, and its structure may differ.", "known_errors": "An initial-state shift can have the wrong sign beside a defect: in our first 450 or so defects, r²SCAN's hole added 0.4 to 1.0 eV at a hydroxyl, and took 0.3 to 1.0 eV from a metal with trapped electrons, 0.2 ± 0.1 from a hydride's metal and 0.1 ± 0.2 from an O beside a vacancy. Beside a charged defect that was alone, with no free carriers, the shifts would be roughly 0.2 eV higher for each positive charge and lower for each negative one, which can be 100% of them, and that isn't added. The few drawn atoms leave the zero of the shifts with a hole unsure by about 0.04 eV, or 8% of a shift of 0.5 eV. In five defects' cells, a cutoff of 600 eV or four k-points moved r²SCAN's shifts by at most 0.01 eV, or 2% of their mean size. Between gases, such shifts were within about 5% of those of PySCF with all electrons, though each metal had only two or three gases. No larger cell was tried, and no second code has repeated a film.", "lab_check": "Against hydroxyls' measured O 1s shifts in eight crystalline hydroxides and oxyhydroxides, r²SCAN's were 14% (0.16 eV) off on average, mostly too small, which passes our bar of 25%. LAK's and HSE06's were 12% off. In amorphous InGaZnO₄, ZnGa₂O₄ and ZnAl₂O₄, seven separations of O 1s from a metal's line, less the same in that metal's own oxide, were 92% (0.23 eV) off in r²SCAN, which misses that bar, though the sources themselves scatter by 0.1 to 0.3 eV. The shifts of metal–metal bonds in GaSe and InSe had the right sign and were 33% too small, but are too few for a test. No shift at a vacancy or a hydride was checked.", "series": "XPS shifts: oxygen vacancies in amorphous Ga–Zn oxide (Ga:Zn = 2:1)", "cell": {"name": "cell 1, site 114", "atoms_with_no_defect": "Ga48 Zn24 O96", "side_Å": 12.83, "film's_density_g/cm³": 5.08}, "charge": "+2", "metals_about_the_vacant_site_in_the_perfect_film": "Ga3", "atoms_within_4_Å_of_the_defect_or_described_below,_by_their_numbers_in_this_cell,_xyz_in_Å": "the vacant site: 0.00 0.00 0.00; Ga 20: -1.39 -1.61 0.45; Ga 45: -0.17 1.92 -1.02; O 86: 0.14 -1.93 1.38; O 159: 1.26 0.99 -1.87; O 84: -1.71 1.94 0.14; Ga 32: 1.65 -1.03 1.96; O 139: -2.38 -0.36 1.49; O 147: -1.43 -2.08 -1.30; O 108: 1.28 0.55 2.61; O 109: -1.16 1.48 -2.54; Ga 30: -2.21 1.49 1.90; O 136: 1.86 -2.32 -1.39; Zn 58: 0.23 -2.40 -2.36; O 149: 0.62 3.35 -0.25; O 133: 3.25 -1.25 1.15; Ga 33: 0.28 0.88 -3.56; O 91: 3.36 1.50 -0.05; O 112: -0.91 2.12 3.02; Ga 27: 3.14 1.20 -1.85; O 161: 0.21 -0.97 -3.76", "about_this_form": ["The film doesn't go back once this defect is undone, so its changes include a lasting rearrangement."], "atoms": [{"line": "O 1s of atom 159", "is": "the most changed O within 4 Å", "neighbours_(and_how_many_O_each_metal_has)": "Ga at 1.89 Å (4 O), Ga at 1.91 Å (4 O), Ga at 1.96 Å (5 O)", "from_the_defect_Å": 2.47, "in_the_perfect_film": "Ga at 1.83 Å (4 O), Ga at 1.87 Å (4 O), Ga at 2.04 Å (5 O)", "moved_from_there_Å": 0.24, "initial-state_shift_in_r²SCAN_eV": 0.22, "of_which_the_change_from_the_perfect_film_eV": 0.75, "shift_with_the_hole_eV": {"r²SCAN": 0.18, "LAK": 0.19, "HSE06": 0.21}}, {"line": "Ga 2p of atom 45", "is": "the most changed metal within 4 Å", "neighbours": "O at 1.81, 1.86, 1.91 and 1.92 Å; nearest metal Ga at 2.78 Å", "from_the_defect_Å": 2.18, "in_the_perfect_film": "O at 1.86, 1.86, 1.90, 2.00 and 2.04 Å; nearest metal Ga at 2.83 Å", "moved_from_there_Å": 0.34, "initial-state_shift_in_r²SCAN_eV": 0.7, "of_which_the_change_from_the_perfect_film_eV": 0.74, "shift_with_the_hole_eV": {"r²SCAN": 0.65, "LAK": 0.67, "HSE06": 0.75}}], "other_atoms_within_4_Å": {"columns": "the atom (and its neighbours), its distance from the defect in Å, its initial-state shift in r²SCAN, and the change in that from the perfect film, in eV", "rows": ["Ga 20 (4 O) 2.17 0.93 0.17", "O 86 (Ga3) 2.38 0.96 0.32", "O 84 (Ga3) 2.59 0.55 0.57", "Ga 32 (4 O) 2.76 0.37 0.16", "O 139 (Ga3) 2.83 1.03 0.10", "O 147 (Ga2Zn) 2.84 0.86 0.17", "O 108 (Ga2Zn) 2.96 -0.14 0.38", "O 109 (Ga3) 3.15 0.10 0.20", "Ga 30 (4 O) 3.27 0.27 0.11", "O 136 (GaZn2) 3.28 -0.67 -0.07", "Zn 58 (4 O) 3.37 -0.01 -0.10", "O 149 (Ga2Zn) 3.41 0.26 0.26", "O 133 (Ga3) 3.67 0.28 -0.29", "Ga 33 (5 O, was 4 O) 3.67 -0.02 0.16", "O 91 (Ga2Zn) 3.68 0.12 0.01", "O 112 (Ga2Zn) 3.80 -0.46 -0.04", "Ga 27 (4 O) 3.83 -0.09 0.18", "O 161 (Ga2Zn) 3.89 0.14 0.02"]}, "initial-state_shifts_in_r²SCAN_of_the_cell's_95_O": {"mean_change_from_the_perfect_film_of_the_13_within_4_Å_eV": 0.18, "greatest_eV": {"here": 1.04, "at_the_same_sites_in_the_perfect_film": 0.99}, "number_over_+0.8_eV": {"here": 7, "at_the_same_sites_in_the_perfect_film": 5}}, "rough_addition_to_the_shifts_beside_the_defect_if_it_were_alone,_with_no_background_or_free_carriers,_as_a_point_charge_in_the_film's_calculated_static_permittivity_eV": 0.5, "mean_seconds_for_one_hole_on_16_vCPUs,_with_the_last_two_starting_from_r²SCAN's_orbitals": {"the start in PBEsol": 301, "r²SCAN": 298, "LAK": 310, "HSE06": 2990}, "run_times": ["r²SCAN ground state, with core levels and field gradients, in VASP, 2 runs (167 to 168 atoms): 550 to 939 s each on 16 vCPUs (AMD EPYC, Intel Xeon).", "single points with a core hole in r²SCAN, then LAK, then HSE06, in VASP, 2 runs (167 atoms): 3,862 to 3,939 s each on 16 vCPUs (Intel Xeon).", "LAK ground state, with core levels and field gradients, in VASP (167 atoms): 542 s on 16 vCPUs (AMD EPYC).", "HSE06 ground state, with core levels and field gradients, in VASP (167 atoms): 2,574 s on 16 vCPUs (Intel Xeon)."]}